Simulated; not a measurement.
{"formula": "C8H20Cl2N2O3Pt", "space_group": "P-1", "property": "spin–orbit splittings at the band edges", "method": {"name": "r²SCAN with spin–orbit coupling", "program": "dft", "known_error": "In our tests on 11 semiconductors with no atom heavier than tellurium, r²SCAN's split-off energies were typically 5% under the measured ones (in Carrier and Wei, arXiv:cond-mat/0403409), while its gaps are usually too narrow, and its spin splittings have had only one test against measurement (Sakano et al., arXiv:1205.3005)."}, "notes": ["The bands, and so the gap, were made self-consistent with spin–orbit coupling, with no atom moved.", "The crystal has an inversion, which with time reversal keeps every level twofold, so no band's spins are split.", "Coordinates of k are in the reciprocal axes of the conventional cell.", "The remaining notes are on the crystal's structure and ground state.", "In a crystal of molecules, the gap in r²SCAN+rVV10 was typically 35 to 45% narrower than by G₀W₀ in our tests."], "structure": {"cell": {"a": 7.345, "b": 7.68, "c": 12.637, "alpha": 101.7, "beta": 97.64, "gamma": 109.58}, "sites": [["N", "2i", 0.0955, 0.0338, 0.1619], ["N", "2i", 0.3788, 0.4103, 0.2466], ["H", "2i", 0.0312, 0.9845, 0.2238], ["H", "2i", 0.0192, 0.9394, 0.0849], ["H", "2i", 0.0921, 0.6307, 0.4819], ["H", "2i", 0.0988, 0.8558, 0.4613], ["H", "2i", 0.0745, 0.3593, -0.0034], ["H", "2i", 0.3, 0.8434, 0.5494], ["H", "2i", 0.2551, 0.2858, 0.6424], ["H", "2i", 0.3274, 0.9402, 0.2042], ["H", "2i", 0.3325, 0.5134, 0.402], ["H", "2i", 0.3086, 0.4575, 0.5648], ["H", "2i", 0.3594, 0.0768, 0.1071], ["H", "2i", 0.3592, 0.2267, 0.3509], ["H", "2i", 0.3329, 0.2351, 0.5191], ["H", "2i", 0.3706, 0.6469, 0.0958], ["H", "2i", 0.3455, 0.5151, 0.7964], ["H", "2i", 0.3857, 0.6806, 0.3237], ["H", "2i", 0.3829, 0.3159, 0.9162], ["H", "2i", 0.4274, 0.2202, 0.7893], ["H", "2i", 0.4524, 0.3547, 0.092], ["H", "2i", 0.426, 0.7264, 0.7072], ["Pt", "2i", 0.0674, 0.2919, 0.1776], ["C", "2i", 0.0517, 0.8244, 0.6208], ["C", "2i", 0.1385, 0.7832, 0.5211], ["C", "2i", 0.3074, 0.0645, 0.1829], ["C", "2i", 0.3545, 0.3497, 0.5923], ["C", "2i", 0.4151, 0.2431, 0.2762], ["C", "2i", 0.429, 0.5701, 0.3487], ["C", "2i", 0.5061, 0.4722, 0.1666], ["C", "2i", 0.4862, 0.344, 0.8615], ["O", "2i", -0.0034, 0.6837, 0.6666], ["O", "2i", 0.0393, 0.9823, 0.6523], ["O", "2i", 0.1186, 0.2696, 0.0262], ["Cl", "2i", 0.0345, 0.5883, 0.1868], ["Cl", "2i", 0.2673, 0.8687, 0.8986]], "relaxed_in": "r²SCAN+rVV10", "starting_structure": "a measured one from the Crystallography Open Database"}, "values": {"r²SCAN_gap_without_the_coupling_eV": 2.82, "r²SCAN_gap_with_the_coupling_eV": 2.81, "valence_top_at": "zone-boundary point k = (0.5, −0.5, 0)", "conduction_bottom_at": "zone-boundary point k = (0, 0, 0.5)", "valence_spin_splitting_meV": 0, "valence_spin_splitting_coefficient_α_eV_Å": 0, "conduction_spin_splitting_meV": 0, "conduction_spin_splitting_coefficient_α_eV_Å": 0}, "ground_state": {"method": "r²SCAN+rVV10", "program": "dft", "energy_above_hull_meV_per_atom": 170, "magnetic_order": "none"}, "notes_on_the_results": {"notes": ["Without the coupling, neither edge is a threefold level that lies clear of the other bands, so no split-off energy is given."]}, "run_times": {"this_property": ["r²SCAN single point, 2 runs (72 atoms): 19 s (18 k-points) and 30 s (75 k-points) on 16 vCPUs (Intel Xeon).", "r²SCAN single point with band energies, 2 runs (72 atoms, 18 k-points): 25 s (bands at 45 k-points) and 34 s (bands at 96 k-points) on 16 vCPUs (Intel Xeon).", "r²SCAN+SOC single point with band energies (72 atoms, 18 k-points, with a search for the band edges over many further k-points): 49 s on 16 vCPUs (Intel Xeon).", "Together these used 42 vCPU-minutes."]}}